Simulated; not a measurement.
{"formula": "C15H18N2O", "space_group": "P-1", "property": "refractive index and optical absorption", "method": {"name": "r²SCAN+rVV10 by independent particles, moved to HSE06's gap, without excitons, local fields, phonons or spin–orbit coupling", "program": "dft", "known_error": "In our tests on three crystals of molecules or rare-gas atoms the refractive index was 6 to 9% too high, partly because their relaxed cells are denser than the measured ones."}, "notes": ["Local fields, which are strong in a molecule or a molecular ion, would lower the index most along its bonds, and can halve the birefringence, though they hardly changed a carbonate's.", "The onsets rest on HSE06's gap, which is too narrow in such crystals, and leave out excitons, which lower a real edge and so take back much of that error, or reverse it. In our two tests, that gap lay 0.3 and 0.4 eV above the measured edge of absorption.", "Coordinates of k are in the reciprocal axes of the conventional cell.", "The remaining notes are on the crystal's structure and ground state.", "In a crystal of molecules, the gap in r²SCAN+rVV10 was typically 35 to 45% narrower than by G₀W₀ in our tests."], "structure": {"cell": {"a": 5.282, "b": 9.927, "c": 12.208, "alpha": 75.98, "beta": 85.28, "gamma": 83.85}, "sites": [["C", "2i", 0.0582, 0.0809, 0.2831], ["C", "2i", 0.0914, 0.3564, 0.1647], ["C", "2i", 0.0906, 0.721, 0.8629], ["C", "2i", 0.1078, 0.8585, 0.8024], ["C", "2i", 0.1355, 0.7257, 0.4629], ["C", "2i", 0.1757, 0.6444, 0.3709], ["C", "2i", 0.1992, 0.8755, 0.4192], ["C", "2i", 0.242, 0.1572, 0.3096], ["C", "2i", 0.2533, 0.2954, 0.2497], ["C", "2i", 0.2861, 0.8407, 0.0422], ["C", "2i", 0.2995, 0.6579, 0.562], ["C", "2i", 0.3088, 0.3202, 0.8578], ["C", "2i", 0.3708, 0.7108, 0.019], ["C", "2i", 0.3703, 0.1904, 0.8346], ["C", "2i", 0.4183, 0.8897, 0.1152], ["H", "2i", 0.0656, 0.2712, 0.5063], ["H", "2i", 0.072, 0.6968, 0.2964], ["H", "2i", 0.1086, 0.4622, 0.1164], ["H", "2i", 0.1137, 0.5396, 0.4021], ["H", "2i", 0.1192, 0.8999, 0.0036], ["H", "2i", 0.1523, 0.3892, 0.8173], ["H", "2i", 0.1852, 0.9285, 0.4891], ["H", "2i", 0.253, 0.919, 0.8186], ["H", "2i", 0.2634, 0.5489, 0.5956], ["H", "2i", 0.2613, 0.7115, 0.6307], ["H", "2i", 0.2597, 0.1554, 0.7776], ["H", "2i", 0.318, 0.5512, 0.9472], ["H", "2i", 0.3776, 0.6336, 0.3438], ["H", "2i", 0.374, 0.1116, 0.3746], ["H", "2i", 0.3556, 0.9904, 0.1327], ["H", "2i", 0.395, 0.8786, 0.3809], ["H", "2i", 0.3954, 0.3561, 0.2687], ["H", "2i", 0.5022, 0.6598, 0.5348], ["O", "2i", 0.024, 0.9461, 0.3364], ["N", "2i", 0.2552, 0.6535, 0.9471], ["N", "2i", 0.4324, 0.3699, 0.9284]], "relaxed_in": "r²SCAN+rVV10", "starting_structure": "a measured one from the Crystallography Open Database"}, "values": {"refractive_index_at_long_wavelengths": 1.77, "electronic_permittivity": 3.14, "refractive_index_at_589_nm": 1.83, "refractive_index_at_589_nm_by_polarisation": {"at 46° from a": 1.59, "nearly perpendicular to the ac plane": 1.85, "at 42° from c": 2.02}, "birefringence_at_long_wavelengths": 0.364, "birefringence_at_589_nm": 0.431, "abbe_number": 18, "onset_of_direct_absorption_at_1_per_μm_eV": 3.84, "onset_above_band_gap_eV": 0.05, "onset_of_direct_absorption_at_10_per_μm_eV": 4.08, "direct_absorption_at_589_nm_per_μm": 0, "efficiency_of_an_ideal_solar_cell_0.5_μm_thick_by_direct_absorption_percent": 0.2}, "ground_state": {"method": "r²SCAN+rVV10", "program": "dft", "energy_above_hull_meV_per_atom": 150, "magnetic_order": "none"}, "notes_on_the_results": {"notes": ["Every transition is moved up by 0.78 eV, which makes the least direct gap 3.84 eV, as in HSE06. The band gap in HSE06 is 3.80 eV, and without phonons nothing is absorbed between the two.", "The transition across r²SCAN+rVV10's least direct gap, at the zone-boundary point k = (0.5, 0, 0.5), is forbidden or nearly so: its Kane energy 2|p|²/m is under 0.01 eV. The first transition at that point whose mean Kane energy is 1 eV or more lies 0.66 eV higher.", "Some polarisation reaches 1 per μm at 3.84 eV, and at 4.25 eV all of them do, a spread of 0.40 eV. The first polarisation lies at 29° from b and the last at 54° from a, 71° apart.", "Up to 11 eV, the mean ε₂, smoothed by 0.1 eV, has peaks of 4.1 at 4.4 eV, 2.1 at 5.0 eV, 2.5 at 5.7 eV and 3.3 at 6.2 eV."]}, "run_times": {"this_property": ["HSE06 single point with band energies (72 atoms, 12 k-points, bands at 4 k-points): 44 s on 32 vCPUs (Intel Xeon).", "r²SCAN+rVV10 single point with independent-particle optics (72 atoms, 30 k-points, 254 bands, k·p interpolation between the k-points): 41 s on 16 vCPUs (AMD EPYC).", "r²SCAN+rVV10 single point with independent-particle optics (72 atoms, 30 k-points, 1 k-point for the optics, 97 empty bands): 21 s on 16 vCPUs (AMD EPYC).", "Together these used 40 vCPU-minutes."]}}